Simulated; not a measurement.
{"formula": "K3LiU2Te6", "space_group": "C2/m", "property": "Bader charges", "method": {"name": "r²SCAN+rVV10, with Bader's analysis of the density", "program": "our DFT code", "known_error": "In our tests on over 100 crystals, our DFT code's and VASP's mean charges of an element differed by 0.01 e in the median, and by about 0.3 e at most, in perchlorates, where our DFT code's match a calculation with all the electrons."}, "notes": ["A Bader charge is not an oxidation state: in a salt it's usually smaller, and in an alloy it also counts how the atoms share the space.", "Our own script averages the atoms' charges, and gives any maximum of the density on a bond between two like atoms of a non-metal or metalloid to those atoms.", "Electrons between the atoms, as in an electride, count as an atom's unless the density has a maximum there.", "The values leave out spin–orbit coupling.", "The remaining notes are on the crystal's structure and ground state.", "A partly filled 5f shell has several states in r²SCAN, and a calculation can end in one that is up to 0.1 eV per atom above the lowest, with another gap and another ranking of the magnetic orders. In our tests, r²SCAN's volumes for metals with moments on uranium ran from 4% too small to 7% too large.", "DFT can miss strong correlation in the 5f bands of uranium, so the real states at the Fermi level may be quite different.", "The ground state's two gaps alone don't show whether spin–orbit coupling has inverted the bands.", "r²SCAN+rVV10 can give a metal moments that are too large, or that the real one lacks, and can choose the wrong order."], "caution": "The crystal's structure or ground state is in some doubt; see the notes after the results.", "structure": {"cell": {"a": 7.765, "b": 13.45, "c": 8.473, "beta": 107.71}, "sites": [["K", "2a", 0, 0, 0], ["K", "4g", 0, 0.3378, 0], ["Li", "2d", 0, 0.5, 0.5], ["U", "4h", 0, 0.1672, 0.5], ["Te", "4i", 0.2283, 0, 0.7084], ["Te", "8j", 0.2414, 0.3289, 0.7108]], "relaxed_in": "r²SCAN+rVV10", "starting_structure": "a calculated one from the Alexandria database"}, "values": {"mean_charges_e": {"K": 0.79, "Li": 0.91, "U": 1.78, "Te": -1.14}, "mean_basin_volumes_Å3": {"K": 22.4, "Li": 4.6, "U": 22.9, "Te": 50.6}}, "ground_state": {"method": "r²SCAN+rVV10", "program": "our DFT code", "energy_above_hull_meV_per_atom": 8, "magnetic_order": "ferromagnetic", "kind_of_order_is_decided_in_this_method": false}, "notes_on_the_results": {"notes": ["The remaining notes are on the crystal's structure and ground state.", "The ground state's moments on uranium are the spins alone, without the orbital moments that spin–orbit coupling brings. The real moments on uranium, and their order, may be quite different, and in many such metals they vanish.", "The magnetic order is undecided, since the states that were compared may fill their orbitals differently.", "The gap depends on the magnetic order: on the k-points of the final runs in r²SCAN+rVV10, an order with opposed spins at +8.7 meV per U has a gap of about 0.4 eV, where the given order has none."]}, "run_times": {"this_property": ["Our DFT code, r²SCAN+rVV10 single point with Bader charges (12 atoms, 240 k-points, spin-polarised): 65 s on 16 vCPUs (AMD EPYC)."]}}